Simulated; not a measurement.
{"formula": "C10H12N2NiO6S2", "space_group": "P-1", "property": "Bader charges", "method": {"name": "r²SCAN+rVV10, with Bader's analysis of the density", "program": "our DFT code", "known_error": "In our tests on over 100 crystals, our DFT code's and VASP's mean charges of an element differed by 0.01 e in the median, and by about 0.3 e at most, in perchlorates, where our DFT code's match a calculation with all the electrons."}, "notes": ["Sites are numbered by element in the order of the structure's list, and are given only where an element's atoms differ by 0.05 e or more.", "A Bader charge is not an oxidation state: in a salt it's usually smaller, and in an alloy it also counts how the atoms share the space.", "Our own script averages the atoms' charges, and gives any maximum of the density on a bond between two like atoms of a non-metal or metalloid to those atoms.", "The remaining notes are on the crystal's structure and ground state.", "Without a U, the gap in r²SCAN+rVV10 of a compound with moments on an open d shell can be several times too narrow.", "r²SCAN+rVV10 can choose the wrong magnetic order, or give one to a crystal that really has none."], "caution": "The crystal's structure or ground state is in some doubt; see the notes after the results.", "values": {"mean_charges_e": {"N": -1.32, "H": 0.28, "Ni": 1.36, "C": 0.17, "O": -1.32, "S": 2.06}, "charges_of_unlike_sites_e": {"H1": 0.1, "H2": 0.1, "H3": 0.64, "H4": 0.13, "H5": 0.09, "H6": 0.64, "C1": -0.18, "C2": -0.02, "C3": 0.54, "C4": 0.53, "C5": -0.01, "O1": -1.34, "O2": -1.26, "O3": -1.37}, "mean_basin_volumes_Å3": {"N": 12.1, "H": 4.3, "Ni": 8.8, "C": 10.1, "O": 15.9, "S": 13.7}}, "structure": {"cell": {"a": 6.172, "b": 7.17, "c": 7.732, "alpha": 98.83, "beta": 92.27, "gamma": 113.06}, "sites": [["N", "2i", 0.0356, 0.8662, 0.7544], ["H", "2i", 0.2929, 0.3343, 0.6398], ["H", "2i", 0.3128, 0.2063, 0.3224], ["H", "2i", 0.3182, 0.3798, 0.0724], ["H", "2i", 0.3879, 0.9211, 0.8134], ["H", "2i", 0.4389, 0.7995, 0.5007], ["H", "2i", 0.4397, 0.2778, 0.9324], ["Ni", "1a", 0, 0, 0], ["C", "2i", 0.0801, 0.7304, 0.4087], ["C", "2i", 0.1373, 0.2773, 0.544], ["C", "2i", 0.1504, 0.2069, 0.3693], ["C", "2i", 0.2426, 0.8653, 0.709], ["C", "2i", 0.271, 0.7981, 0.5368], ["O", "2i", 0.1905, 0.862, 0.1181], ["O", "2i", 0.3217, 0.248, 0.0168], ["O", "2i", 0.3265, 0.6049, 0.1939], ["S", "2i", 0.1104, 0.6554, 0.1785]], "relaxed_in": "r²SCAN+rVV10", "starting_structure": "a measured one from the Crystallography Open Database"}, "ground_state": {"method": "r²SCAN+rVV10", "program": "our DFT code", "energy_above_hull_meV_per_atom": 250, "magnetic_order": "ferromagnetic", "kind_of_order_is_decided_in_this_method": false}, "notes_on_the_results": {"notes": ["The remaining notes are on the crystal's structure and ground state.", "Its volume ends 7% smaller than in the measured structure from which it began. The calculation leaves out thermal and zero-point expansion.", "The magnetic order is undecided, since the lowest states are too close to rank with confidence.", "The gap depends on the order: in r²SCAN+rVV10 and on the same k-points, another state, with opposed spins and no net moment, has a gap that is 0.07 eV wider."]}, "run_times": {"this_property": ["Our DFT code, r²SCAN+rVV10 single point with Bader charges (33 atoms, 144 k-points, spin-polarised): 1.8 min on 16 vCPUs (AMD EPYC)."]}}